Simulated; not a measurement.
{"formula": "C9H10Br2O", "space_group": "P-1", "property": "band gap under pressure", "method": {"name": "r²SCAN+rVV10, from cells of slightly less and more volume with the shape and atoms relaxed, at 0 K", "program": "dft", "known_error": "In our tests of r²SCAN on nine mostly stiff crystals without moments, the gap's dE/d ln V was on average 1.0 eV from the measured one and its dE/dP 7 meV per GPa, though a soft crystal's error per GPa can be many times that."}, "notes": ["Its molecules, chains or layers are only weakly bound to one another, so the modulus, and any slope per GPa, is rough.", "The remaining notes are on the crystal's structure and ground state.", "In a crystal of molecules, the gap in r²SCAN+rVV10 was typically 35 to 45% narrower than by G₀W₀ in our tests."], "caution": "Some of these results are doubtful; see the notes after them.", "values": {"gap_slope_with_pressure_meV_per_GPa": -14.8, "gap_slope_with_log_volume_eV": 0.19, "least_direct_gap_slope_with_log_volume_eV": -0.01, "hydrostatic_bulk_modulus_GPa": 12.8}, "structure": {"cell": {"a": 7.303, "b": 8.693, "c": 8.778, "alpha": 67.32, "beta": 76.47, "gamma": 67.85}, "sites": [["C", "2i", 0.0115, 0.3456, 0.3529], ["C", "2i", 0.0958, 0.2121, 0.1284], ["C", "2i", 0.1096, 0.1957, 0.2898], ["C", "2i", 0.1896, 0.0733, 0.0669], ["C", "2i", 0.2251, 0.0346, 0.394], ["C", "2i", 0.2536, 0.0122, 0.566], ["C", "2i", 0.3004, 0.9127, 0.171], ["C", "2i", 0.3168, 0.8949, 0.3331], ["C", "2i", 0.3957, 0.7832, 0.9585], ["H", "2i", 0.0113, 0.6913, 0.513], ["H", "2i", 0.0086, 0.3364, 0.0482], ["H", "2i", 0.1125, 0.0321, 0.6451], ["H", "2i", 0.176, 0.092, 0.9403], ["H", "2i", 0.2447, 0.8118, 0.9331], ["H", "2i", 0.3203, 0.1065, 0.5644], ["H", "2i", 0.3508, 0.8798, 0.6239], ["H", "2i", 0.4052, 0.769, 0.4108], ["H", "2i", 0.4579, 0.8853, 0.872], ["H", "2i", 0.4891, 0.6564, 0.9462], ["O", "2i", 0.3982, 0.7679, 0.1258], ["Br", "2i", 0.1835, 0.4985, 0.2892], ["Br", "2i", 0.2488, 0.5066, 0.7224]], "relaxed_in": "r²SCAN+rVV10", "starting_structure": "a measured one from the Crystallography Open Database"}, "ground_state": {"method": "r²SCAN+rVV10", "program": "dft", "energy_above_hull_meV_per_atom": 173, "band_gap_eV": 3.2, "magnetic_order": "none"}, "notes_on_the_results": {"notes": ["With 2% less and more volume (steps of 0.02 in ln V), and the shape and atoms relaxed, the pressure changes by +0.28 and −0.23 GPa, which is a bulk modulus of 12.8 GPa. Each 1% of volume changes a by 0.47%, b by 0.24% and c by 0.31%, and the angles too.", "The r²SCAN+rVV10 gap changes by −4 meV when squeezed and by +4 meV when stretched, so dE/d ln V is 0.19 eV and dE/dP is −14.8 meV per GPa.", "The least direct gap changes by 0 meV when squeezed and by 0 meV when stretched, so its dE/d ln V is −0.01 eV and its dE/dP is 0.6 meV per GPa.", "A slope of under 1 eV in the volume is within the method's error, so even its sign is unsure."]}, "run_times": {"this_property": ["r²SCAN+rVV10 relaxation in a fixed cell, 11 runs (44 atoms, 80 k-points): from 12 s (1 step) to 1.9 min (8 steps) on 16 vCPUs, summing to 8.2 min.", "r²SCAN+rVV10 single point with band energies, 3 runs (44 atoms, bands at 53 k-points): from 11 s (3×3×3 k-mesh) to 27 s (24 k-points) on 16 vCPUs, summing to 60 s.", "Together these used 2.5 vCPU-hours."]}}